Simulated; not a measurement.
{"formula": "DyVO4", "space_group": "I4_1/amd", "property": "a calculation that gave no result", "of": "the paramagnet's gap, local moments and mass enhancement, from its d electrons' repulsion", "method": {"name": "DFT+DMFT, starting from the crystal as relaxed in r²SCAN", "program": "Quantum ESPRESSO 7.5", "settings": {"double_counting": "following", "bands": "pbesol", "kelvin": 600, "anion_u": true}, "in_general": "Dynamical mean-field theory solves open d shells' density–density repulsion by quantum Monte Carlo, without magnetic order, spin–orbit coupling or correlations between atoms. It starts from DFT, with a fixed U lowering anions' p levels. U is from linear response (±0.5 eV), and J 70% of the atom's. Gaps are mostly within 1 eV of measurement (Fe₂O₃'s is nearly doubled), γ within about threefold. Some Mott insulators stay metallic. This calculation starts from PBEsol's bands. In our tests its gaps on r²SCAN's and PBEsol's bands differed by up to about 0.8 eV, either way. On r²SCAN's its γ was lower in 9 of 10 metals, typically by 15%, and so further below measurement in 8. On r²SCAN's bands over a third of the high-spin oxides of Mn, Fe and Co didn't settle, and so got no values. On PBEsol's, the fluoride MnF₂'s gap is 2 to 4 eV too narrow. Quantum ESPRESSO gives the bands and U. TRIQS gives the orbitals and lattice sums, and w2dynamics the Monte Carlo, which TRIQS repeats. Our own scripts run the loop, fit the self-energy, and derive gaps, masses and γ.", "caveats": ["Our PAW files hold the 4f electrons of Dy in the core, as those of a trivalent ion, so its 4f moments and levels are left out unless a method treats that shell by name."]}, "notes": ["Its times may leave out other runs that it had begun."], "structure": {"origin_choice": 2, "cell": {"a": 7.121, "c": 6.269}, "sites": [["Dy", "4a", 0, 0.75, 0.125], ["V", "4b", 0, 0.25, 0.375], ["O", "16h", 0, 0.066, 0.2007]], "relaxed_in": "r²SCAN", "starting_structure": "a measured one from the Crystallography Open Database"}, "notes_on_the_results": {"notes": ["In PBEsol without spin, the d shell of V has under 0.25 states in the nearest 1.5 eV of the filled bands or of the empty ones. That is this method's cut-off, so it finds no open shell to correlate."]}, "run_times": {"this_calculation": ["Quantum ESPRESSO, PBEsol ground state with its orbital projections (12 atoms): 20 s on 16 vCPUs (AMD EPYC)."]}}